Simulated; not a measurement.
{"material": "amorphous Hf₅₈Al₄₂ oxynitride with 50% N", "family": "amorphous high-κ oxides", "design": {"base": "Hf", "second": "Al", "second_percent": 42, "third": null, "third_percent": 0, "fourth": null, "fourth_percent": 0, "nitrogen": 50}, "nominal_atomic_percent": {"Al": 17.27, "Hf": 23.85, "N": 29.44, "O": 29.44}, "method": "One cell of this glass, which learned potentials quenched from the melt and DFT then relaxed. One cell's values scatter about the glass's. Springs kept the hot anions from pairing. So fast a quench leaves more disorder than a real glass has, and the composition may really crystallise or unmix. VASP then calculated the cells in r²SCAN+rVV10 at one k-point, without spin. A cell counts as relaxed if no force is over 0.15 eV/Å. A learned potential proposes how the ions follow a strain or a field, and directions in which it slides are pinned. That can leave one cell's modulus a fifth too high. The moduli are Voigt's averages, an upper bound. Neighbours are counted within 1.32 times the cation's usual distance to its three nearest anions, and their means are over the cations. The mean bond length averages each kind of bond's median. The formation energy is from the elements' crystals and molecules, whose runs had their own cutoff and k-meshes, with no correction. The electrons' responses are plain r²SCAN's. The spectrum is of independent electrons on a finer mesh, with the empty bands raised by HSE06's shift. Tauc's line is fitted where α is 30,000 to 200,000 per cm, and no gap is given where it ends well below the cells' lowest transitions. The index is at 633 nm, from ε∞ in a finite field, with that spectrum's dispersion.", "check_against_measurements": {"summary": "Against measurements on dense films and bulk glasses of oxides and oxynitrides, this method's mean error, and its root-mean-square error in a change, were: density 1% low and 5% (45 cases); Young's modulus 18% low and 21% (29 cases); index 1% high and 3% (34 cases); dielectric constant κ 3% low and 37% (76 cases); Tauc gap 13% low and 23% (31 cases, and 1 with no value). Over amorphous materials of all sorts, they were 1% high and 2% for 50 bond lengths, and 1% high and 13% for 53 coordination numbers. No formation energy or thermal conductivity was compared.", "properties": {"density": {"bar": "met", "least_change_taken_as_resolved": "12%"}, "Young's modulus": {"bar": "missed, with an error in a change of 21% (23% among films), against a bar of 11% and 64% for predicting no change", "least_change_taken_as_resolved": "26%"}, "refractive index": {"bar": "missed, with an error in a change of 4.1% among films, against a bar of 3.5% and 19% for predicting no change", "least_change_taken_as_resolved": "7%"}, "dielectric constant κ": {"bar": "missed, with an error in a change of 37% (45% among films), against a bar of 15% and 90% for predicting no change", "least_change_taken_as_resolved": "57%"}, "Tauc gap": {"bar": "missed, with an error in a change of 23%, against a bar of 9% and 39% for predicting no change", "least_change_taken_as_resolved": "26%"}, "mean bond length": {"bar": "missed, with an error in a change of 2.7% among films, against a bar of 2% and 22% for predicting no change", "least_change_taken_as_resolved": "4%"}, "mean coordination number": {"bar": "missed, with an error in a change of 13% (15% among films), against a bar of 10% and 69% for predicting no change", "least_change_taken_as_resolved": "17%"}}}, "atoms_in_the_cell": {"Al": 17, "Hf": 24, "N": 29, "O": 30}, "density_g_per_cm3": 7.834, "youngs_modulus_gpa": 201.341, "mean_coordination": 5.171, "mean_bond_length_angstrom": 2.048, "formation_energy_ev_per_atom": -2.528, "bulk_modulus_gpa": 168.205, "shear_modulus_gpa": 77.409, "failures": [], "structure_from_the_learned_potential": {"cubic_cell_side_angstrom": 10.622, "positions_angstrom": {"Al": [[5.764, 1.009, 3.062], [3.394, 5.046, 7.051], [4.225, 0.059, 0.46], [0.582, 2.616, 1.817], [0.608, 9.816, 5.995], [6.374, 8.549, 10.361], [0.701, 3.486, 7.707], [6.582, 5.541, 0.683], [6.634, 8.482, 4.105], [8.711, 10.272, 3.389], [7.646, 0.753, 0.528], [5.53, 2.716, 0.662], [1.49, 0.608, 9.048], [0.684, 8.255, 3.082], [10.406, 10.319, 1.039], [0.628, 5.651, 10.02], [5.944, 4.51, 8.579]], "Hf": [[8.605, 6.666, 9.231], [3.068, 4.686, 2.193], [10.247, 1.834, 5.347], [3.817, 6.566, 10.014], [3.944, 7.957, 2.181], [8.509, 4.593, 6.542], [6.39, 1.389, 8.517], [8.016, 2.995, 3.174], [6.137, 7.494, 7.258], [5.487, 0.074, 5.918], [2.741, 3.573, 9.92], [9.046, 6.48, 1.903], [3.38, 7.441, 5.122], [0.816, 7.044, 7.283], [1.204, 8.6, 10.188], [5.471, 3.55, 5.353], [0.557, 4.775, 4.6], [6.156, 5.853, 3.397], [9.21, 7.567, 4.946], [2.447, 0.334, 3.379], [2.633, 1.655, 6.451], [9.383, 3.231, 10.232], [8.951, 10.085, 8.284], [3.677, 9.436, 8.131]], "N": [[2.825, 10.287, 9.963], [4.119, 4.826, 8.768], [4.916, 6.163, 1.234], [7.542, 4.906, 2.175], [10.459, 6.545, 3.485], [10.581, 10.373, 9.757], [6.363, 2.043, 4.492], [4.528, 0.754, 7.505], [9.861, 6.032, 6.324], [1.064, 3.198, 5.979], [1.304, 0.689, 5.04], [7.197, 5.707, 7.966], [9.307, 3.73, 4.757], [1.905, 2.264, 8.403], [5.117, 7.627, 3.834], [5.143, 8.036, 9.036], [0.016, 7.236, 9.213], [0.143, 8.51, 1.336], [2.183, 5.318, 0.292], [8.119, 1.734, 9.636], [6.732, 1.84, 1.749], [7.84, 7.403, 3.304], [2.451, 8.974, 3.313], [4.643, 8.868, 6.288], [7.509, 7.129, 0.264], [9.542, 5.251, 0.004], [10.057, 9.283, 4.234], [1.409, 3.724, 2.997], [3.82, 3.196, 0.936]], "O": [[2.86, 6.412, 3.325], [4.648, 6.168, 6.366], [2.14, 5.83, 6.006], [0.918, 0.838, 1.957], [1.281, 5.011, 8.397], [7.227, 10.059, 9.991], [1.858, 10.366, 7.429], [1.659, 8.302, 5.83], [3.721, 3.449, 6.314], [9.42, 2.765, 1.646], [0.729, 2.893, 0.029], [6.898, 4.988, 5.135], [9.02, 1.287, 3.834], [8.758, 10.486, 1.617], [6.387, 4.047, 10.283], [9.869, 0.639, 6.87], [3.94, 0.857, 4.79], [5.217, 1.299, 10.201], [4.725, 4.4, 3.663], [2.795, 7.864, 0.551], [7.194, 0.158, 7.181], [6.815, 10.168, 3.687], [4.196, 0.601, 2.203], [6.356, 3.171, 7.45], [5.197, 9.216, 0.968], [2.522, 7.663, 8.497], [10.126, 8.749, 6.993], [7.884, 8.314, 8.298], [9.574, 3.595, 8.06], [7.328, 8.228, 5.721]]}}, "structure_relaxed_by_dft": {"cubic_cell_side_angstrom": 10.606, "positions_angstrom": {"Al": [[5.748, 1.016, 3.064], [3.385, 5.027, 7.039], [4.228, 0.065, 0.444], [0.572, 2.609, 1.806], [0.604, 9.797, 5.987], [6.386, 8.535, 10.322], [0.69, 3.465, 7.708], [6.586, 5.541, 0.684], [6.624, 8.47, 4.089], [8.692, 10.268, 3.388], [7.633, 0.745, 0.519], [5.529, 2.722, 0.656], [1.491, 0.596, 9.039], [0.682, 8.253, 3.095], [10.375, 10.296, 1.041], [0.626, 5.626, 10.019], [5.94, 4.499, 8.561]], "Hf": [[8.593, 6.636, 9.203], [3.062, 4.69, 2.199], [10.232, 1.817, 5.337], [3.819, 6.56, 10.002], [3.961, 8.0, 2.174], [8.473, 4.567, 6.53], [6.381, 1.402, 8.49], [8.002, 3.011, 3.178], [6.128, 7.483, 7.226], [5.502, 0.074, 5.888], [2.736, 3.56, 9.905], [9.055, 6.517, 1.89], [3.362, 7.416, 5.114], [0.81, 7.02, 7.281], [1.194, 8.578, 10.19], [5.449, 3.548, 5.344], [0.572, 4.761, 4.602], [6.137, 5.853, 3.379], [9.204, 7.569, 4.954], [2.438, 0.354, 3.36], [2.632, 1.644, 6.445], [9.353, 3.228, 10.226], [8.924, 10.064, 8.277], [3.663, 9.406, 8.105]], "N": [[2.825, 10.256, 9.948], [4.116, 4.81, 8.757], [4.913, 6.17, 1.246], [7.538, 4.906, 2.168], [10.451, 6.555, 3.512], [10.564, 10.357, 9.755], [6.365, 2.053, 4.481], [4.526, 0.751, 7.482], [9.822, 6.018, 6.348], [1.053, 3.185, 5.981], [1.319, 0.684, 5.038], [7.175, 5.699, 7.94], [9.302, 3.732, 4.743], [1.901, 2.249, 8.398], [5.102, 7.622, 3.834], [5.134, 8.031, 9.01], [0.022, 7.217, 9.213], [0.105, 8.474, 1.347], [2.192, 5.311, 0.299], [8.106, 1.727, 9.616], [6.72, 1.835, 1.74], [7.835, 7.394, 3.303], [2.442, 8.975, 3.303], [4.637, 8.849, 6.278], [7.498, 7.122, 0.252], [9.514, 5.25, 0.012], [10.048, 9.302, 4.244], [1.405, 3.699, 3.004], [3.816, 3.192, 0.946]], "O": [[2.848, 6.412, 3.326], [4.635, 6.144, 6.348], [2.126, 5.812, 6.0], [0.907, 0.829, 1.944], [1.276, 4.992, 8.396], [7.248, 10.038, 9.948], [1.848, 10.338, 7.424], [1.649, 8.284, 5.827], [3.701, 3.436, 6.303], [9.401, 2.756, 1.645], [0.726, 2.918, 0.026], [6.891, 4.969, 5.108], [9.003, 1.298, 3.824], [8.732, 10.464, 1.617], [6.392, 4.049, 10.264], [9.866, 0.631, 6.871], [3.956, 0.874, 4.76], [5.217, 1.304, 10.178], [4.707, 4.399, 3.649], [2.787, 7.837, 0.568], [7.194, 0.165, 7.158], [6.799, 10.161, 3.689], [4.195, 0.562, 2.199], [6.364, 3.175, 7.412], [5.213, 9.204, 0.944], [2.516, 7.637, 8.497], [10.103, 8.726, 6.985], [7.865, 8.285, 8.28], [9.546, 3.586, 8.054], [7.315, 8.235, 5.706]]}}, "run_times": ["melt and quench on the learned potential PET-MAD-S 1.6 (with VASP's single points, to correct its pressure), 6 runs (97 to 102 atoms): 5,044 to 7,190 s each on 4 vCPUs (AMD EPYC, Intel Xeon).", "r²SCAN+rVV10 relaxation in VASP, 6 runs (97 to 102 atoms): 331 to 603 s each on 16 vCPUs (AMD EPYC, Intel Xeon).", "r²SCAN response to a field in VASP, 4 runs (97 to 102 atoms): 1,028 to 1,431 s each on 16 vCPUs (AMD EPYC, Intel Xeon).", "r²SCAN+rVV10 force constants in VASP, 4 runs (97 to 102 atoms): 503 to 1,102 s each on 16 vCPUs (AMD EPYC).", "r²SCAN+rVV10 elastic constants in VASP, 6 runs (97 to 102 atoms): 693 to 1,038 s each on 16 vCPUs (AMD EPYC, Intel Xeon).", "HSE06 levels in VASP, 4 runs (97 to 102 atoms): 146 to 270 s each on 16 vCPUs (AMD EPYC, Intel Xeon).", "r²SCAN optical spectrum in VASP, 4 runs (97 to 102 atoms): 436 to 789 s each on 16 vCPUs (AMD EPYC, Intel Xeon)."]}